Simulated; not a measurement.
{"compound": "Zr(C8H14NO2)2(OiPr)2", "formula": "C22H42N2O6Zr", "g_per_mol": 521.8, "ligands_with_charges_guessed_from_their_bond_lengths": {"C8H14NO2": "CCN(CC)C(=O)C=C(C)[O-], bound by 2 O", "OiPr": "CC(C)[O-], bound by 1 O"}, "crystal": "The start is a measured structure (at 213 K, Patil et al., 2003, doi:10.1039/b304419j; COD 7204672). As it's used here, it's in P2_1/c and is made of molecules, with 4 C22H42N2O6Zr in a primitive cell.", "method": "Plane-wave PAW DFT in VASP 6.6.1, at 520 eV, without spin–orbit coupling. rev-vdW-DF2 relaxed the crystal, with its cell and in its starting symmetry unless a mode at Γ proved clearly unstable, and the free molecule. r²SCAN-D4, r²SCAN+rVV10 and, in all but the dearest crystals, PBE0-D4 are single points on those structures. The compound is taken to stay this crystal and to evaporate whole: melting, other crystal forms, the loss of a ligand and decomposition weren't calculated, so a value doesn't show that it can be sublimed. Each molecule is in a cube that keeps it over 9 Å from its images, with a dipole correction. The crystal's k-mesh is 2×1×1 for its energies, in a primitive cell of 9.3×15.8×17.7 Å, and repeats over at least 10.5 Å for its relaxation. PBE0's exact exchange is cut off at 7 Å in both phases. No larger or smaller molecule was tried in the vapour. Its vibrations weren't calculated, so it has no vapour pressure, and the crystal's stability is untested.", "known_errors": ["In a check against measurements, rev-vdW-DF2 met our marks for enthalpies and temperatures, but missed our mark for changes between like compounds. They're mostly halides, carbonyls, cyclopentadienyls and β-diketonates, with no amide or alkoxide. Some vibrations, single points and gases' shapes were redone after its first scores.", "On 69 measured crystals the enthalpy's mean error was 13% in rev-vdW-DF2, 13% in r²SCAN-D4, 19% in r²SCAN+rVV10 and 11% in PBE0-D4, with biases of +8%, +3%, +17% and +3%. Part of that is the measurements', as two of one compound differ by 13% on average, in the 39 that have several. In rev-vdW-DF2 the change between 92 like pairs was off by 14 kJ/mol (81% of its mean size), with the right sign in 40 of the 53 changes of 10 kJ/mol or more.", "On 29, the kelvins at which a measured pressure is reached were off by 8%, 12%, 8% and 12%, in that order of methods, and the pressures by a mean 1.0, 1.6, 1.0 and 1.7 powers of ten. For the 16 metal-organics, hypothetical packings included, log10 of the calculated pressure over the measured one averaged +1.2, +1.9, +0.1 and +2.4, and 9 M(acac)3's entropies of sublimation were 12 to 20% too high, which r²SCAN+rVV10's high enthalpies offset.", "Hypothetical packings were off by 24% in 25 enthalpies and 15% in 6 temperatures, in rev-vdW-DF2. The worst temperature, ZrBr4's, was off by -44%.", "A second DFT program, our DFT code, repeated 44 early crystals' static energies on the same structures. It differed by a mean 1.5% in r²SCAN+rVV10, but was always lower in rev-vdW-DF2: by 4 to 7% for compounds with carbon, and by up to 18% for halides.", "In small crystals, 680 eV (six tested) or finer grids (five) moved the static energies by 0.6% at most. Another 3 Å on the least vacuum and the mesh's least repeat (eleven) moved them by up to 0.3%, or 2% in SbI3. A larger cell for the vibrations moved six crystals' entropies by up to 1.6%, and their lowest optical modes by up to 7%, but in 39 whose first cell had forces of over 0.04 eV/Å it moved the entropy by up to 6%, and in 17 of those a low mode by 10 to 58%. ", "For a random 30 early molecules of over 35 atoms, a longer search of the gas's shapes, from another seed, gained at most 0.6 kJ/mol (0.3% of the static energy). "], "spin": {"net_unpaired_electrons": "0", "about": "No other spin of the crystal's own molecule was calculated."}, "sublimation": [{"change": "Zr(C8H14NO2)2(OiPr)2, crystal → Zr(C8H14NO2)2(OiPr)2, gas", "static_energy_kJ_per_mol": {"rev-vdW-DF2": 176.7, "r²SCAN-D4": 161.3, "r²SCAN+rVV10": 186.8, "PBE0-D4": 148.9, "range": "37.9 kJ/mol, 23% of their mean size"}, "enthalpy_at_298_K_kJ_per_mol_guessed_as_2RT_less": {"rev-vdW-DF2": 171.7, "r²SCAN-D4": 156.4, "r²SCAN+rVV10": 181.8, "PBE0-D4": 143.9, "range": "37.9 kJ/mol, 23% of their mean size"}}], "parts_of_the_first_static_energy_kJ_per_mol": {"parting_the_rigid_molecules_in_rev-vdW-DF2": 194.3, "their_relaxing_in_the_gas_in_rev-vdW-DF2": -17.6, "the_D4_term_of_r²SCAN-D4": 96.0, "the_D4_term_of_PBE0-D4": 155.6}, "in_rev-vdW-DF2": {"mean_bonds_Å": {"measured": {"Zr–O": 2.082}, "relaxed_crystal": {"Zr–O": 2.099}, "gas": {"Zr–O": 2.101}}, "crystal": {"density_g_per_cm3": 1.334, "short_contacts_between_molecules_Å": {"C···H": 2.78, "H···H": 2.23, "O···H": 2.58, "Zr···C": 4.13}, "space_group": "P2_1/c", "hall_symbol": "-P 2ybc", "cell_Å_and_degrees": [9.301, 15.772, 17.709, 90.0, 91.227, 90.0], "fractional_sites": "Zr 0.3226 0.2517 0.5697; O 0.5315 0.3083 0.5538; O 0.4128 0.2366 0.6860; O 0.4553 0.1422 0.5514; O 0.2511 0.3640 0.6221; O 0.1706 0.1717 0.6005; O 0.2472 0.2787 0.4678; N 0.7586 0.3426 0.5890; N 0.5089 0.2579 0.8027; C 0.6913 0.1937 0.5821; C 0.3629 0.3690 0.7449; C 0.6585 0.2822 0.5745; C 0.4290 0.2865 0.7429; C 0.5903 0.1301 0.5702; C 0.2762 0.4009 0.6873; C 0.6320 0.0386 0.5812; C 0.1980 0.4835 0.6976; C 0.7301 0.4728 0.5102; C 0.9186 0.3144 0.7001; C 0.6615 0.3653 0.8686; C 0.4716 0.1048 0.8277; C 0.0970 0.1039 0.7149; C 0.0832 0.0294 0.5886; C 0.0327 0.3337 0.4060; C 0.0936 0.1779 0.4033; C 0.7154 0.4322 0.5879; C 0.9062 0.3237 0.6143; C 0.5323 0.3060 0.8728; C 0.5736 0.1732 0.7994; C 0.1652 0.0926 0.6381; C 0.1534 0.2680 0.4046; H 0.7999 0.1744 0.5986; H 0.3757 0.4079 0.7953; H 0.5600 0.0107 0.6233; H 0.7444 0.0310 0.6005; H 0.6150 0.0020 0.5286; H 0.2176 0.5261 0.6496; H 0.2284 0.5154 0.7508; H 0.0813 0.4711 0.6976; H 0.7008 0.5404 0.5117; H 0.8416 0.4685 0.4906; H 0.6587 0.4405 0.4689; H 0.8835 0.3727 0.7287; H 0.8506 0.2619 0.7197; H 0.0308 0.3011 0.7172; H 0.7607 0.3292 0.8584; H 0.6767 0.4000 0.9220; H 0.6470 0.4117 0.8224; H 0.4372 0.1188 0.8856; H 0.5241 0.0423 0.8275; H 0.3754 0.1013 0.7905; H 0.1525 0.1544 0.7469; H 0.1039 0.0447 0.7481; H 0.9825 0.1214 0.7083; H 0.1383 0.0197 0.5349; H 0.9748 0.0543 0.5753; H 0.0721 0.9677 0.6169; H 0.0770 0.3984 0.4088; H 0.9660 0.3235 0.4559; H 0.9633 0.3286 0.3550; H 0.1815 0.1310 0.4041; H 0.0269 0.1672 0.3520; H 0.0278 0.1667 0.4535; H 0.7838 0.4654 0.6302; H 0.6036 0.4363 0.6064; H 0.9753 0.3757 0.5949; H 0.9455 0.2661 0.5864; H 0.5483 0.2594 0.9186; H 0.4340 0.3406 0.8870; H 0.6730 0.1752 0.8346; H 0.6037 0.1607 0.7407; H 0.2772 0.0693 0.6471; H 0.2169 0.2780 0.3529"}, "gas": {"Zr(C8H14NO2)2(OiPr)2": {"search": "The learned potential OrbMol-v2 relaxed 48 shaken starts, with any groups turned, and no other isomer tried. DFT relaxed the shape that it has in the crystal's start, and the potential's lowest. The second ended lower, by 3.7 kJ/mol.", "ligand_atoms_at_bonding_distance": "Zr has 6 O", "dipole_D": 8.43, "structure_Å": "Zr -1.087 1.009 0.241; O -0.156 -0.788 1.150; O 0.491 0.477 -1.224; O 0.554 1.853 1.299; O -2.076 -0.440 -0.961; O -1.483 2.633 -0.776; O -2.447 1.014 1.648; N 1.382 -2.336 1.720; N 1.934 -0.742 -2.456; C 1.977 0.019 1.849; C -0.356 -1.524 -2.209; C 1.037 -1.023 1.560; C 0.680 -0.571 -1.941; C 1.677 1.369 1.732; C -1.654 -1.391 -1.737; C 2.703 2.406 2.113; C -2.702 -2.407 -2.113; C -0.503 -3.790 2.452; C 3.755 -2.921 1.228; C 2.728 -3.096 -2.667; C 3.089 1.390 -3.026; C 0.160 4.261 -1.437; C -1.227 2.991 -3.140; C -2.234 0.221 3.908; C -3.798 -0.884 2.245; C 0.434 -3.378 1.318; C 2.658 -2.771 2.282; C 2.286 -1.817 -3.379; C 2.996 0.195 -2.079; C -1.191 3.615 -1.745; C -3.162 0.425 2.711; H 2.976 -0.236 2.195; H -0.141 -2.395 -2.824; H 2.916 3.043 1.239; H 3.638 1.963 2.479; H 2.282 3.063 2.890; H -3.108 -2.865 -1.196; H -2.313 -3.192 -2.773; H -3.541 -1.895 -2.611; H -1.181 -4.591 2.118; H 0.060 -4.162 3.323; H -1.111 -2.932 2.771; H 3.463 -3.657 0.463; H 3.942 -1.962 0.723; H 4.693 -3.263 1.690; H 3.607 -2.905 -2.032; H 2.996 -3.875 -3.397; H 1.922 -3.481 -2.024; H 3.275 1.068 -4.063; H 3.913 2.055 -2.724; H 2.153 1.965 -3.003; H 0.158 4.685 -0.422; H 0.387 5.064 -2.157; H 0.957 3.501 -1.488; H -2.205 2.521 -3.322; H -0.450 2.214 -3.222; H -1.052 3.752 -3.918; H -1.781 1.178 4.206; H -1.423 -0.475 3.638; H -2.784 -0.192 4.770; H -4.446 -0.705 1.374; H -4.400 -1.339 3.048; H -3.011 -1.595 1.944; H 1.026 -4.241 0.970; H -0.144 -2.998 0.463; H 2.480 -3.737 2.782; H 2.965 -2.070 3.072; H 3.100 -1.442 -4.021; H 1.436 -2.015 -4.049; H 3.943 -0.371 -2.073; H 2.798 0.534 -1.052; H -1.978 4.396 -1.686; H -3.972 1.126 3.006"}}}, "run_times": ["r²SCAN single point on a molecule, to choose its spin, in VASP (73 atoms): 66 s on 32 vCPUs (AMD EPYC).", "rev-vdW-DF2 relaxation of a crystal and its cell in VASP (292 atoms): 2,958 s on 32 vCPUs (AMD EPYC).", "single points on a crystal, up to r²SCAN+rVV10, in VASP (292 atoms): 1,455 s on 32 vCPUs (AMD EPYC).", "single points on a crystal, up to PBE0, in VASP (292 atoms): 2,853 s on 32 vCPUs (AMD EPYC).", "rev-vdW-DF2 single point on a molecule in its crystal's shape, in VASP (73 atoms): 218 s on 32 vCPUs (AMD EPYC).", "a search of a molecule's shapes, with the learned potential OrbMol-v2 (73 atoms): 629 s on 8 vCPUs (AMD EPYC).", "rev-vdW-DF2 relaxation of a molecule in VASP, 2 runs (73 atoms): 745 to 1,855 s each on 32 vCPUs (AMD EPYC).", "single points on a molecule, up to r²SCAN+rVV10, in VASP (73 atoms): 392 s on 32 vCPUs (Intel Xeon).", "single points on a molecule, up to PBE0, in VASP (73 atoms): 1,212 s on 32 vCPUs (AMD EPYC)."]}